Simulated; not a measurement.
{"formula": "Zn5Se4S", "space_group": "R3m", "property": "point defect", "of": {"defect": "Se vacancy", "site": ["Se", "3a", 0, 0, 0.9495]}, "method": {"name": "HSE06 supercell at one k-point, with the atoms held where r²SCAN left them after a search in PBEsol, and corrected for its size", "program": "VASP 6.6.1, with our DFT code for the band gap and the permittivities, and pydefect 0.10.1 for the correction", "known_error": "Seven anion vacancies' levels were 0.5 eV from measured ones on average."}, "notes": ["VASP then ran HSE06 on six of the defect's structures and on the perfect cell, with the atoms held. Those are the states that were stable in r²SCAN or might become so, and the hybrid hasn't tested any other charge. The valence-band top is the perfect cell's highest level, moved by r²SCAN's step from its k-point to the true top, and the gap of 2.5 eV is HSE06's by our DFT code.", "The remaining notes are on the crystal's structure and ground state.", "The gap in r²SCAN is typically 20 to 30% too narrow, by our tests."], "caution": "Some of these results are doubtful; see the notes after them.", "structure": {"cell": {"a": 3.967, "c": 48.6}, "sites": [["Zn", "3a", 0, 0, 0], ["Zn", "3a", 0, 0, 0.1978], ["Zn", "3a", 0, 0, 0.3956], ["Zn", "3a", 0, 0, 0.5988], ["Zn", "3a", 0, 0, 0.7968], ["Se", "3a", 0, 0, 0.1474], ["Se", "3a", 0, 0, 0.5484], ["Se", "3a", 0, 0, 0.7464], ["Se", "3a", 0, 0, 0.9495], ["S", "3a", 0, 0, 0.3476]], "relaxed_in": "r²SCAN", "starting_structure": "a calculated one from the Materials Project"}, "values": {"host_band_gap_eV": 2.45, "stable_charges": [2, 0, -2], "further_charges_may_be_stable": true, "transition_levels": [{"charges": "+2/0", "above_valence_band_eV": 1.3, "below_conduction_band_eV": 1.15}, {"charges": "0/-2", "above_valence_band_eV": 2.4, "below_conduction_band_eV": 0.05}]}, "ground_state": {"method": "r²SCAN", "program": "our DFT code", "energy_above_hull_meV_per_atom": 8, "magnetic_order": "none"}, "repeats": [{"of": "the study of a defect in HSE06", "report": ["Our DFT code repeated one HSE06 run for each charge that counts, on the structure that was picked from VASP's runs, with its own PAW files. Counting from the valence-band top, it has (+2/0) at 1.33 eV (1.30 eV); (0/−2) at 2.40 eV (2.40 eV). VASP's values are in brackets. The gap, the step from the supercell's k-point to the true valence-band top and the permittivity weren't repeated. Our DFT code's orbitals weren't examined, so VASP's runs decide which states count."], "run_times": {"this_calculation": ["Our DFT code, HSE06 single point, 6 runs (1 k-point): from 1.9 min (69 atoms) to 4.1 min (69 atoms, spin-polarised, charged cell) on 16 vCPUs (AMD EPYC), summing to 16 min.", "pydefect, finite-size charge corrections, 4 runs: 2 to 3 s each on 4 vCPUs (AMD EPYC), summing to 10 s.", "Our DFT code, r²SCAN single point with band energies (10 atoms, 100 k-points, bands at 26 k-points): 17 s on 4 vCPUs (AMD EPYC).", "Together these used 4.4 vCPU-hours."]}}], "notes_on_the_results": {"notes": ["Charges from +2 to −4 were calculated, in a supercell of 70 atoms whose images lie 10.5 Å apart. There, at one mean-value k-point, away from Γ, VASP relaxed 21 defect structures with PBEsol, and then, with r²SCAN, the best at each charge that the defect held. A relaxation stops, often at its first step in the second functional, once it is predicted to gain under 4 meV more in the first or 8 meV in the second, and that gain is counted. One that runs out of steps may have up to 50 meV left. The size correction (after Kumagai and Oba) uses a static permittivity of 9.3 to 9.4 by axis. Of three sites it is on the one that is lowest at a charge of +2, by 0.00 and 0.02 eV in PBEsol. Its other charges were started only there, and on another site its levels may differ. Of the four sites that Se has, only three were calculated.", "As the Fermi level rises through the gap, the defect's charge goes from +2 to 0, then −2. (+2/0) lies 1.30 eV above the valence-band top and 1.15 eV below the conduction-band bottom. It takes more than one electron at once (negative U), and there the charge +1 lies 0.47 eV higher. (0/−2) lies 2.40 eV above the valence-band top and 0.05 eV below the conduction-band bottom. It takes more than one electron at once, but there the charge −1 lies 0.08 eV higher, so near that a negative U isn't shown.", "Counting from the valence-band top, the study from r²SCAN's energies, in the same gap, has (+2/0) at 1.28 eV; (0/−2) at 2.22 eV.", "At a charge of +2, its 4 nearest Zn (at first 2.44 Å away) move about 0.55 Å outwards. At a charge of 0, its 4 nearest Zn (at first 2.44 Å away) move by up to 0.4 Å outwards and 0.6 Å inwards. At a charge of −2, its 4 nearest Zn (at first 2.44 Å away) move by 0.4 to 0.7 Å inwards.", "That near the conduction-band bottom, and at so high a charge, (0/−2) may not lie in the gap at all, given the error of the correction for the cell's size.", "HSE06 often makes so wide a gap too narrow, by a few tenths of an eV or, in the widest, by over 2 eV, so levels may lie further from one edge or both than is given, and one just inside the true gap may be missed."]}, "run_times": {"this_property": ["Our DFT code, r²SCAN single point (10 atoms, 49 k-points): 9 s on 4 vCPUs (AMD EPYC).", "Our DFT code, HSE06 single point (10 atoms, 49 k-points): 25 s on 16 vCPUs (AMD EPYC).", "Our DFT code, r²SCAN single point with band energies (10 atoms, 100 k-points, bands at 4 k-points): 13 s on 4 vCPUs (AMD EPYC).", "Our DFT code, r²SCAN DFPT Γ-point phonons, permittivity and Born charges with their ground state (10 atoms, 100 k-points, further k-points of its own for the field's response): 76 s on 16 vCPUs (AMD EPYC).", "pydefect, finite-size charge corrections, 32 runs: 1 to 5 s each on 4 vCPUs, summing to 68 s.", "Its runs, timed or not, include those on the perfect crystal, and the semilocal search for the defect's structures."]}}